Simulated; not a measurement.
{"formula": "Ba4NdMn3O12", "space_group": "R-3m", "property": "electric field gradients and quadrupole couplings", "method": {"name": "r²SCAN+U (U = 1.7 eV on Mn)", "program": "our DFT code", "known_error": "In our tests on 74 crystals, none a known magnet or with a U, 83 quadrupole couplings lay typically 10% from the measured ones, but small ones can be far off, and in four salts with nearly degenerate d orbitals Fe's Mössbauer splittings were mostly 1.6 to 3 times too large."}, "notes": ["The gradients are for atoms at rest. Vzz is the tensor's principal value of largest size. A coupling is the size of eQVzz/h, for the isotope's tabulated quadrupole moment Q (Stone, IAEA, INDC(NDS)-0833, 2021). A site's number counts its element's sites in the structure's order.", "The gradients are those of the magnetic state, whose order, uneven filling of the orbitals or slight distortion can give a site a gradient or an asymmetry that the structure's symmetry forbids. Where it makes a site's atoms differ, the largest is given. An NQR line leaves out the hyperfine field of that order, which would split it.", "In our tests on five metals of lanthanides with 4f in the core, each relaxed in both codes, our DFT code's and VASP's gradients at atoms other than the lanthanide and Pt differed by up to a quarter, and small ones and their asymmetries by more.", "Any hyperfine field from the 4f moments of Nd is left out.", "The remaining notes are on the crystal's structure and ground state.", "Nd is calculated as trivalent, with its 4f electrons held in the core, so their moment and levels are left out. Its PAW file is pslibrary's, regenerated with an added f projector that was set by agreement with VASP.", "r²SCAN+U can choose the wrong magnetic order, or give one to a crystal that really has none."], "caution": "Some of these results are doubtful; see the notes after them.", "values": {"sites": {"Ba1": {"Vzz_1e21_V_per_m2": 5.35, "asymmetry": 0.0, "isotope": "137Ba", "quadrupole_coupling_size_MHz": 30.5, "highest_NQR_line_MHz": 15.3}, "Ba2": {"Vzz_1e21_V_per_m2": 8.16, "asymmetry": 0.0, "isotope": "137Ba", "quadrupole_coupling_size_MHz": 46.6, "highest_NQR_line_MHz": 23.3}, "Nd": {"Vzz_1e21_V_per_m2": null}, "Mn1": {"Vzz_1e21_V_per_m2": -0.91, "asymmetry": 0.0, "Vzz_axis": "along c", "isotope": "55Mn", "quadrupole_coupling_size_MHz": 7.29, "highest_NQR_line_MHz": 2.19}, "Mn2": {"Vzz_1e21_V_per_m2": 1.7, "asymmetry": 0.0, "Vzz_axis": "along c", "isotope": "55Mn", "quadrupole_coupling_size_MHz": 13.6, "highest_NQR_line_MHz": 4.07}, "O1": {"Vzz_1e21_V_per_m2": -6.59, "asymmetry": 0.13, "isotope": "17O", "quadrupole_coupling_size_MHz": 4.08, "highest_NQR_line_MHz": 1.22}, "O2": {"Vzz_1e21_V_per_m2": 5.62, "asymmetry": 0.26, "isotope": "17O", "quadrupole_coupling_size_MHz": 3.48, "highest_NQR_line_MHz": 1.03}}}, "structure": {"cell": {"a": 5.832, "c": 29.339}, "sites": [["Ba", "6c", 0, 0, 0.1309], ["Ba", "6c", 0, 0, 0.2769], ["Nd", "3a", 0, 0, 0], ["Mn", "3b", 0, 0, 0.5], ["Mn", "6c", 0, 0, 0.4127], ["O", "18h", 0.1458, 0.8542, 0.4592], ["O", "18h", 0.1545, 0.8455, 0.6184]], "relaxed_in": "r²SCAN+U (U = 1.7 eV on Mn)", "starting_structure": "a calculated one from the Materials Project"}, "ground_state": {"method": "r²SCAN+U", "program": "our DFT code", "energy_above_hull_meV_per_atom": 39, "magnetic_order_without_4f_moments": "ferromagnetic", "kind_of_order_is_decided_in_this_method": false}, "notes_on_the_results": {"notes": ["In 10²¹ V/m², Vzz comes out as −7.72 (asymmetry 0.00) at Nd. That isn't given as a value, since the 4f electrons are frozen as a round shell, which leaves out their own gradient.", "By Löwdin's projections, Mn1's d orbitals hold 5.03 electrons, and dxy + dx²−y² − (dxz + dyz)/2 − dz² is +0.03, with z along the axis of Vzz; Mn2's d orbitals hold 5.01 electrons, and dxy + dx²−y² − (dxz + dyz)/2 − dz² is +0.02, with z along the axis of Vzz. These counts move charge from anions to cations, so they compare only between sites with like neighbours, and to about 0.03 electron. A positive imbalance makes Vzz more positive, but uneven p orbitals, which aren't counted, often outweigh it.", "At Ba1, Ba2, O1 and O2, a coarser mesh of k-points may change the gradient by up to a quarter, or by 0.04 × 10²¹ V/m² where it is small.", "The remaining notes are on the crystal's structure and ground state.", "The magnetic order is undecided, since the lowest states are too close to rank with confidence.", "The electrons with a U may settle in several states, and this is the lowest that a search found in this cell.", "The ground state's Fermi level lies about 0.1 eV below a gap of about 2.7 eV, with 1 hole between them for every 20 atoms. A functional without exact exchange, or a high symmetry, can spread out a carrier that the real crystal traps.", "The crystal comes out as a metal with its U, which suits insulators: a U favours moments, and an order of charges or orbitals that would open a gap can be missed."]}, "run_times": {"this_property": ["Our DFT code, r²SCAN+U single point with electric field gradients, 2 runs (20 atoms, spin-polarised): 36 s (392 k-points) and 66 s (864 k-points) on 16 vCPUs (AMD EPYC).", "Our DFT code, r²SCAN+U single point (20 atoms, 392 k-points, spin-polarised): 48 s on 16 vCPUs (AMD EPYC).", "Together these used 40 vCPU-minutes."]}}